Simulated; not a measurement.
{"formula": "Pd6PtBi", "space_group": "P4/mmm", "property": "plasma frequency and Fermi velocity", "method": {"name": "r²SCAN", "program": "The DFT code and BoltzTraP2 26.3.1", "known_error": "In our tests on 28 metals, its plasma frequencies missed the measured ones by 13% in the median and were mostly too high, most of all in the magnets Fe and FeSn, at 1.7 and 2.6 times the measured."}, "notes": ["BoltzTraP2 interpolated the bands from 6756 irreducible k-points. The sums over the Fermi surface are at 300 K, without spin–orbit coupling. The plasma frequency is Drude's, unscreened. All electrons are taken to have one mean free path λ, which isn't calculated. Correlations that make electrons heavier are left out."], "structure": {"cell": {"a": 5.629, "c": 4.043}, "sites": [["Pd", "2e", 0, 0.5, 0.5], ["Pd", "4j", 0.2443, 0.2443, 0], ["Pt", "1b", 0, 0, 0.5], ["Bi", "1d", 0.5, 0.5, 0.5]], "relaxed_in": "r²SCAN", "starting_structure": "a calculated one from the Alexandria database"}, "values": {"plasma_frequency_eV": 3.87, "rms_fermi_velocity_1e5_m_per_s": 3.03, "resistivity_times_mean_free_path_1e-16_ohm_m2": 11.9, "lowest_plasma_frequency_eV": 3.83, "highest_plasma_frequency_eV": 3.95, "resistivity_times_mean_free_path_along_best_axis_1e-16_ohm_m2": 10.9, "resistivity_times_mean_free_path_along_worst_axis_1e-16_ohm_m2": 12.4}, "ground_state": {"method": "r²SCAN", "program": "dft", "energy_above_hull_meV_per_atom": 21, "magnetic_order": "none"}, "notes_on_the_results": {"notes": ["The plasma frequency is 3.83 eV in the ab plane and 3.95 along c, with a root mean square of 3.87. On their own k-mesh, these sums have 1.00 states per eV and atom at the Fermi level.", "The resistivity times λ is 12.4 × 10⁻¹⁶ Ω m² in the ab plane and 10.9 along c, with a harmonic mean of 11.9."]}, "run_times": {"this_property": ["r²SCAN single point with band energies, 2 runs (8 atoms, 350 k-points): 13 s (bands at 164 k-points) and 17 s (bands at 69 k-points) on 4 vCPUs (AMD EPYC).", "r²SCAN single point with band energies, 17 runs (8 atoms, 350 k-points): from 7 s (bands at 385 k-points) to 18 s (bands at 965 k-points) on 16 vCPUs (AMD EPYC), summing to 4.3 min.", "BoltzTraP2, band interpolation and Boltzmann transport, 5 runs (8 atoms, 11 bands): from 12 s (69 irreducible k-points) to 61 s (2,496 irreducible k-points) on 4 vCPUs (AMD EPYC), summing to 1.9 min.", "BoltzTraP2, band interpolation and Boltzmann transport (8 atoms, 11 bands, 6,756 irreducible k-points): 3.8 min on 32 vCPUs (AMD EPYC).", "Together these used 3.3 vCPU-hours."]}}